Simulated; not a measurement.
{"title": "First ligand exchange, on hydroxylated α-Al₂O₃(0001), with 15.3 bridging OH per nm²: Fe(iPr-amd)₂ binds at O–H and loses iPr-amd as HiPr-amd", "sort": "first ligand exchange", "process": "Steps of this sort occur in a precursor's half-cycle of atomic layer deposition. These molecules and this surface are one of many combinations that were calculated for comparison, and need not be a working process.", "equation": "O–H* + Fe(iPr-amd)₂ → O–Fe(iPr-amd)* + HiPr-amd", "notation": "A star marks what is bound to the surface. iPr-amd is N,N'-diisopropylacetamidinato.", "surface": "hydroxylated α-Al₂O₃(0001), with 15.3 bridging OH per nm²", "molecules": ["Fe(iPr-amd)₂, bis(N,N'-diisopropylacetamidinato)iron", "HiPr-amd, N,N'-diisopropylacetamidine"], "series": [{"series": "on several surfaces: Fe(iPr-amd)₂ binds at X–H and loses iPr-amd as HiPr-amd", "what_changes": "the surface", "here": "hydroxylated α-Al₂O₃(0001), with 15.3 bridging OH per nm²"}, {"series": "on hydroxylated α-Al₂O₃(0001), with 15.3 bridging OH per nm²: M(iPr-amd)₂ binds at O–H and loses iPr-amd as HiPr-amd", "what_changes": "the central atom M", "here": "Fe"}, {"series": "on hydroxylated α-Al₂O₃(0001), with 15.3 bridging OH per nm²: FeL₂ binds at O–H and loses L as HL", "what_changes": "the ligand L", "here": "iPr-amd"}], "method": {"slab": "The slab was cut from the bulk crystal, with 4 Al–O₃–Al layers, of which the lowest is held. Each outer Al was replaced by three H. Its back is bare and relaxed. The cell has r²SCAN+rVV10's own lattice constants. For this record DFT relaxed all but the 35 held atoms of the slab's 154 (Al₄₉H₂₁O₈₄), in a periodic cell of 12.58 by 12.58 Å at 120° (1.37 nm²) that is 27.5 Å high.", "dft": "Plane-wave PAW DFT in our DFT code, with a cutoff of 540 eV (around which the plane waves fade out), the Γ point alone, Gaussian smearing of 0.01 eV and a dipole correction. Each gas is one molecule in a box, at the same cutoff. Structures were converged on r²SCAN+rVV10's own forces, to 0.03 eV/Å unless a doubt says otherwise, by our optimiser, in which a learned potential only chooses the next point. Each energy is then a single point with a search for lower electronic states, magnetic ones included. The values in HSE06-D3(BJ), rev-vdW-DF2, RPBE and ωB97M-V are such single points on r²SCAN+rVV10's structures, and not those methods' own minima or saddles. RPBE has no dispersion term, so can put a state that dispersion binds, as it does a large adsorbed molecule, far too high.", "search": "Paths were searched with the potential PET-MAD (PET-MAD-S 1.6, learned from r²SCAN without spin), with D3(BJ) added. From 28 choices of reacting atoms it relaxed 286 poses with the bonds half made, tried to climb from 41 of them to saddles, and drove the bonds from 20 other starts, and found 37 paths, repeats included. The choices were of these sorts: at an OH bonded to two Al, with that group's own hydrogen; at an OH bonded to two Al, with the proton of a neighbour, an OH bonded to two Al; at an OH bonded to two Al, with that group's own hydrogen, from a start that also touches an OH bonded to two Al. A second learned potential made 192 further searches for saddles and relaxed 200 poses of the adsorbed gas. The path that is given began as the second potential's proposal. 4 of the lowest paths were then tried in DFT. The record gives one that runs downhill from the gas if there is one, and otherwise the lowest, preferring those without side reactions. Each saddle has a negative curvature in DFT, and was followed down on both sides. A lower path, or another reaction altogether, may exist. Any barrier between the gas and the path's start wasn't searched for in DFT.", "zero_point_terms": "They are harmonic, from the vibrations of 14 atoms at and around the reacting bonds, with all the others held. Each is for r²SCAN+rVV10's own states, and needn't suit a method whose value is between others. None is given for a value whose free molecule isn't wholly among those atoms.", "warnings": "The optimiser's points go through the program's interface for dynamics, which can warn of a trajectory's energy whenever the search jumps to an unrelated structure. A real change of electronic state at a given structure shows against its single point, and is then listed as a doubt."}, "known_errors": ["This sort of step missed our check against measurements. Against 4 measured apparent activation energies, of silanes with silica's OH and of water with Al–CH₃, with zero-point terms added, r²SCAN+rVV10 was off by 0.27 eV on average (31% of their mean size), and too low in 2. On the same structures the error was 0.26 eV (30%) in HSE06-D3(BJ), 0.28 eV (33%) in rev-vdW-DF2, 0.48 eV (56%) in RPBE. Of 5 differences over 0.3 eV between those cases, r²SCAN+rVV10 had the right sign in 3, and was off by 0.45 eV (55%) on average. One reference was measured in supercritical CO₂, and one is our slope through two measured rates. No barrier of a metal precursor, or on a nitride, was checked. As a rough test of energies, one molecule's ligand exchanges in r²SCAN+rVV10 released this share of a whole cycle's measured heat, which includes the film's condensation: 72% for Al₂O₃.", "In 97 random steps of this kind, searched with one potential, a second search with twice the tries found a path more than 0.1 eV lower, or one with no barrier, in 16, where barriers averaged 0.9 eV. Three slower ones hadn't ended, and neither search can find a mechanism that wasn't among its routes.", "On our structures, mostly of non-metals, VASP's single points repeated 133 of r²SCAN+rVV10's barriers to 0.008 eV on average (1% of their mean size), and 159 reaction energies to 0.012 eV (1%). A finer k-mesh moved such values by under 0.01 eV on average (under 1%), and by 0.17 eV at most.", "Energies are electronic ones, extrapolated to no smearing, with no zero-point, thermal or entropy terms and no spin–orbit coupling. They hold for this slab and coverage, and the slab's size wasn't varied for this case."], "doubts": ["Some of these results are doubtful; see the notes after them."], "reacting_bonds": {"site_and_mechanism": "at an OH bonded to two Al, with that group's own hydrogen", "bonds_to_form": ["H135–N186", "Fe155–O114"], "bonds_to_break": ["O114–H135"], "bonds_free_to_break_or_stay": ["Fe155–N186", "Fe155–N189"]}, "outcome": "One saddle was found on the path. The path's largest rise is from the path's end to the products apart.", "values": [{"quantity": "barrier", "definition": "The energy of the saddle less that of the path's start.", "eV": {"r²SCAN+rVV10": 0.31, "HSE06-D3(BJ)": 0.34, "rev-vdW-DF2": 0.28, "RPBE": 0.54, "ωB97M-V": 0.44}, "agreement": "The slab's 4 methods with dispersion span 0.16 eV, or 52% of r²SCAN+rVV10's value.", "zero_point_term_to_add_eV": {"r²SCAN+rVV10": -0.11}}, {"quantity": "saddle's energy from the gas", "definition": "The energy of the saddle less that of the reactants apart. It's negative where the saddle lies below the gas's level.", "eV": {"r²SCAN+rVV10": -0.98, "HSE06-D3(BJ)": -1.18, "rev-vdW-DF2": -0.58, "RPBE": 2.65, "ωB97M-V": -1.18}, "agreement": "The slab's 4 methods with dispersion agree on the sign, and span 0.60 eV, or 61% of r²SCAN+rVV10's value. RPBE, without dispersion, has the opposite sign to r²SCAN+rVV10."}, {"quantity": "reverse barrier", "definition": "The energy of the saddle less that of the path's end.", "eV": {"r²SCAN+rVV10": 0.39, "HSE06-D3(BJ)": 0.41, "rev-vdW-DF2": 0.39, "RPBE": 0.56, "ωB97M-V": 0.5}, "agreement": "The slab's 4 methods with dispersion span 0.11 eV, or 28% of r²SCAN+rVV10's value.", "zero_point_term_to_add_eV": {"r²SCAN+rVV10": -0.15}}, {"quantity": "largest rise", "definition": "Each method's own largest rise from one state to a later one, between the reactants and the products, among the states that it calculated. In r²SCAN+rVV10 it's from the path's end to the products apart.", "eV": {"r²SCAN+rVV10": 0.95, "HSE06-D3(BJ)": 0.97, "rev-vdW-DF2": 0.77, "RPBE": 2.65, "ωB97M-V": 1.14}, "agreement": "The slab's 4 methods with dispersion span 0.37 eV, or 39% of r²SCAN+rVV10's value."}, {"quantity": "adsorption energy", "definition": "The energy of the path's start less that of the reactants apart. It's negative where the gas binds, before it reacts. Only places near the reacting sites were searched.", "eV": {"r²SCAN+rVV10": -1.29, "HSE06-D3(BJ)": -1.52, "rev-vdW-DF2": -0.86, "RPBE": 2.11, "ωB97M-V": -1.61}, "agreement": "The slab's 4 methods with dispersion agree on the sign, and span 0.75 eV, or 58% of r²SCAN+rVV10's value. RPBE, without dispersion, has the opposite sign to r²SCAN+rVV10."}, {"quantity": "reaction energy", "definition": "The energy of the products apart less that of the reactants apart. It's negative where the step releases energy. The surface after was relaxed from this path's end, and may not be in its lowest form.", "eV": {"r²SCAN+rVV10": -0.43, "HSE06-D3(BJ)": -0.62, "rev-vdW-DF2": -0.2, "RPBE": 0.68, "ωB97M-V": -0.53}, "agreement": "The slab's 4 methods with dispersion agree on the sign, and span 0.42 eV, or 98% of r²SCAN+rVV10's value. RPBE, without dispersion, has the opposite sign to r²SCAN+rVV10."}, {"quantity": "reaction energy to the lowest product found", "definition": "The same equation's energy, to the lowest product of a separate search over sites and conformers, which a learned potential proposed and DFT relaxed. No path to that product was calculated. This case's series take this value. Its route or site, before it relaxed: at an OH bonded to two Al, with that group's own hydrogen. In it O128 is bonded to Al109, Al100 and Fe155; Fe155 is bonded to O128, N186, O116, O124 and N189.", "eV": {"r²SCAN+rVV10": -0.7, "HSE06-D3(BJ)": -0.97, "rev-vdW-DF2": -0.38, "RPBE": 0.59, "ωB97M-V": -0.89}, "agreement": "The slab's 4 methods with dispersion agree on the sign, and span 0.59 eV, or 84% of r²SCAN+rVV10's value. RPBE, without dispersion, has the opposite sign to r²SCAN+rVV10."}, {"quantity": "reaction energy before anything leaves", "definition": "The energy of the path's end less that of the reactants apart.", "eV": {"r²SCAN+rVV10": -1.37, "HSE06-D3(BJ)": -1.6, "rev-vdW-DF2": -0.97, "RPBE": 2.09, "ωB97M-V": -1.68}, "agreement": "The slab's 4 methods with dispersion agree on the sign, and span 0.71 eV, or 52% of r²SCAN+rVV10's value. RPBE, without dispersion, has the opposite sign to r²SCAN+rVV10."}, {"quantity": "desorption energy of what leaves", "definition": "The energy of the products apart less that of the path's end. It includes the surface's relaxation afterwards, and no barrier to it was searched for.", "eV": {"r²SCAN+rVV10": 0.95, "HSE06-D3(BJ)": 0.97, "rev-vdW-DF2": 0.77, "RPBE": -1.42, "ωB97M-V": 1.14}, "agreement": "The slab's 4 methods with dispersion agree on the sign, and span 0.37 eV, or 39% of r²SCAN+rVV10's value. RPBE, without dispersion, has the opposite sign to r²SCAN+rVV10."}], "rate_constants": {"about": "log₁₀ of rates in s⁻¹ over one saddle at one site, by harmonic transition-state theory. Each takes its method's energies, and r²SCAN+rVV10's quantum vibrations of the atoms that the zero-point terms cover, with those under 50 cm⁻¹ raised to that. The spread is that of the methods with dispersion. It isn't the whole error, since tunnelling, other paths, anharmonic motion and the other atoms' entropy are left out. None is given where a barrier is too low for the theory, or from a molecule that the method binds by under 3kT. They haven't been checked against measurements, and aren't rates of growth or etching.", "tables": [{"of": "From the path's start over the saddle. The molecule can desorb instead, so this doesn't rank gases by how readily they react. The products lie above this saddle, so the whole step can be far slower.", "rates": [{"celsius": 100, "log10_per_second": {"r²SCAN+rVV10": 10.0, "HSE06-D3(BJ)": 9.6, "rev-vdW-DF2": 10.4, "RPBE": null, "ωB97M-V": 8.3}, "spread_in_decades": 2.1}, {"celsius": 200, "log10_per_second": {"r²SCAN+rVV10": 10.6, "HSE06-D3(BJ)": 10.3, "rev-vdW-DF2": 10.9, "RPBE": null, "ωB97M-V": 9.3}, "spread_in_decades": 1.6}, {"celsius": 300, "log10_per_second": {"r²SCAN+rVV10": 11.0, "HSE06-D3(BJ)": 10.7, "rev-vdW-DF2": 11.2, "RPBE": null, "ωB97M-V": 9.9}, "spread_in_decades": 1.3}, {"celsius": 400, "log10_per_second": {"r²SCAN+rVV10": 11.2, "HSE06-D3(BJ)": 11.1, "rev-vdW-DF2": 11.5, "RPBE": null, "ωB97M-V": 10.3}, "spread_in_decades": 1.2}]}, {"of": "Backwards from the path's end over the saddle. The molecule can desorb instead, so this doesn't rank gases by how readily they react.", "rates": [{"celsius": 100, "log10_per_second": {"r²SCAN+rVV10": 9.5, "HSE06-D3(BJ)": 9.3, "rev-vdW-DF2": 9.6, "RPBE": null, "ωB97M-V": 8.1}, "spread_in_decades": 1.5}, {"celsius": 200, "log10_per_second": {"r²SCAN+rVV10": 10.3, "HSE06-D3(BJ)": 10.1, "rev-vdW-DF2": 10.3, "RPBE": null, "ωB97M-V": 9.2}, "spread_in_decades": 1.1}, {"celsius": 300, "log10_per_second": {"r²SCAN+rVV10": 10.8, "HSE06-D3(BJ)": 10.6, "rev-vdW-DF2": 10.8, "RPBE": null, "ωB97M-V": 9.9}, "spread_in_decades": 0.9}, {"celsius": 400, "log10_per_second": {"r²SCAN+rVV10": 11.2, "HSE06-D3(BJ)": 11.0, "rev-vdW-DF2": 11.2, "RPBE": null, "ωB97M-V": 10.4}, "spread_in_decades": 0.8}]}]}, "states": {"about": "All of these are r²SCAN+rVV10's, unless a key names another method. An atom's number is its place in the cell, and a bonded neighbour is any atom within about 1.3 times the sum of the covalent radii, which at a saddle can be a mere contact. Energies count from the surface before the step, with any arriving gas far away. An imaginary wavenumber is from DFT's curvature along a direction that the optimiser's model gave, so its size is a lower limit. Stiff vibrations are the harmonic ones above 1300 cm⁻¹, of the atoms around the reacting bonds alone. Atoms' moments are Hirshfeld's. A slab's gap and edges are those of the whole thin slab at its k-points, surface states and underside included, so they aren't the material's own. Where a molecule has no bound empty level, its LUMO is a state of its box. The dipole is the whole cell's, and is positive where its positive end is on top.", "in_order": [{"state": "the surface before the step", "is": "a minimum", "lengths_Å": {"O114–H135": 0.96}, "stiff_vibrations_per_cm": [3836], "bonded_neighbours_Å": {"O114": "H135 0.96, Al110 1.83, Al100 1.94", "H135": "O114 0.96"}, "bader_charges_e": {"O114": -1.43, "H135": 0.57}, "gap_eV": {"r²SCAN+rVV10": 5.0, "HSE06-D3(BJ)": 5.69}, "band_edges_from_the_vacuum_eV": {"r²SCAN+rVV10": {"highest_filled": -5.57, "lowest_empty": -0.57}, "HSE06-D3(BJ)": {"highest_filled": -6.32, "lowest_empty": -0.63}}, "dipole_e_Å": 0.84}, {"state": "the arriving gas", "is": "a molecule of FeC₁₆H₃₄N₄", "lengths_Å": {"Fe155–N186": 2.02, "Fe155–N189": 2.02}, "stiff_vibrations_per_cm": [1322, 1333, 1471, 1482, 2952, 2962], "bonded_neighbours_Å": {"Fe155": "N162 2.02, N189 2.02, N186 2.02, N159 2.03", "N186": "C187 1.33, C184 1.45, Fe155 2.02", "N189": "C187 1.33, C190 1.45, Fe155 2.02"}, "bader_charges_e": {"Fe155": 1.26, "N186": -1.31, "N189": -1.31}, "moments_muB": {"molecule": 4.0, "Fe155": 3.54}, "homo_lumo_gap_eV": {"r²SCAN+rVV10": 1.51, "HSE06-D3(BJ)": 3.99}}, {"state": "the path's start", "is": "a minimum", "energy_eV": -1.29, "lengths_Å": {"H135–N186": 2.34, "Fe155–O114": 3.27, "O114–H135": 0.96, "Fe155–N186": 2.36, "Fe155–N189": 2.02}, "stiff_vibrations_per_cm": [1315, 1347, 1374, 1459, 1510, 2978, 2987, 3750], "bonded_neighbours_Å": {"O114": "H135 0.96, Al110 1.82, Al100 1.95", "H135": "O114 0.96", "Fe155": "N162 2.01, N189 2.02, N186 2.36, O129 2.05", "N186": "C187 1.32, C184 1.47, Fe155 2.36", "N189": "C187 1.35, C190 1.46, Fe155 2.02"}, "bader_charges_e": {"O114": -1.46, "H135": 0.58, "Fe155": 1.33, "N186": -1.28, "N189": -1.29, "sum over the atoms from the gas": -0.01}, "moments_muB": {"cell": 4.0, "Fe155": 3.58}, "gap_eV": {"r²SCAN+rVV10": 1.54, "HSE06-D3(BJ)": 3.86}, "dipole_e_Å": 0.83, "other_bonds_since_the_reactants": "O129–Fe155 formed, and Fe155–N159 parted"}, {"state": "the saddle", "is": "a saddle", "energy_eV": -0.98, "lengths_Å": {"H135–N186": 1.33, "Fe155–O114": 2.2, "O114–H135": 1.23, "Fe155–N186": 2.87, "Fe155–N189": 2.04}, "angles_deg": {"O114–H135–N186": 172, "Fe155–N186–H135": 51, "H135–O114–Fe155": 78, "N186–Fe155–O114": 59, "N189–Fe155–O114": 97}, "imaginary_wavenumber_per_cm": 1086, "bonded_neighbours_Å": {"O114": "H135 1.23, Al110 1.83, Al100 2.08, Fe155 2.20", "H135": "O114 1.23, N186 1.33", "Fe155": "N162 2.01, N189 2.04, O129 2.06, O114 2.20", "N186": "H135 1.33, C187 1.33, C184 1.47", "N189": "C187 1.34, C190 1.47, Fe155 2.04"}, "bader_charges_e": {"O114": -1.52, "H135": 0.56, "Fe155": 1.36, "N186": -1.28, "N189": -1.27}, "moments_muB": {"cell": 4.0, "Fe155": 3.55}, "gap_eV": {"r²SCAN+rVV10": 1.45, "HSE06-D3(BJ)": 3.75}, "dipole_e_Å": 0.86, "other_bonds_since_the_reactants": "O129–Fe155 formed, and Fe155–N159 parted"}, {"state": "the path's end", "is": "a minimum", "energy_eV": -1.37, "lengths_Å": {"H135–N186": 1.02, "Fe155–O114": 1.96, "O114–H135": 2.06, "Fe155–N186": 3.02, "Fe155–N189": 2.15}, "bonded_neighbours_Å": {"O114": "Al110 1.81, Al100 1.95, Fe155 1.96", "H135": "N186 1.02", "Fe155": "O114 1.96, O129 2.14, N162 2.03, N189 2.15", "N186": "H135 1.02, C187 1.35, C184 1.47", "N189": "C187 1.31, C190 1.47, Fe155 2.15"}, "bader_charges_e": {"O114": -1.56, "H135": 0.48, "Fe155": 1.36, "N186": -1.26, "N189": -1.28}, "moments_muB": {"cell": 4.0, "Fe155": 3.54, "O114": 0.12}, "gap_eV": {"r²SCAN+rVV10": 1.48, "HSE06-D3(BJ)": 3.46}, "dipole_e_Å": 1.06, "other_bonds_since_the_reactants": "O129–Fe155 formed, and Fe155–N159 parted"}, {"state": "the surface after the step", "is": "a minimum", "lengths_Å": {"Fe155–O114": 1.85}, "bonded_neighbours_Å": {"O114": "Al110 1.80, Al100 1.90, Fe155 1.85", "Fe155": "O114 1.85, O122 2.17, O129 2.19, N162 1.93"}, "bader_charges_e": {"O114": -1.53, "Fe155": 1.31}, "moments_muB": {"cell": 4.0, "Fe155": 3.53, "O114": 0.16}, "gap_eV": {"r²SCAN+rVV10": 1.74, "HSE06-D3(BJ)": 3.82}, "band_edges_from_the_vacuum_eV": {"r²SCAN+rVV10": {"highest_filled": -3.16, "lowest_empty": -1.42}, "HSE06-D3(BJ)": {"highest_filled": -4.58, "lowest_empty": -0.77}}, "dipole_e_Å": 0.76, "other_bonds_since_the_reactants": "O122–Fe155 and O129–Fe155 formed, and Fe155–N159 parted"}, {"state": "the leaving gas", "is": "a molecule of C₈H₁₈N₂", "lengths_Å": {"H135–N186": 1.01}, "stiff_vibrations_per_cm": [1349, 1366, 1512, 1670, 2943, 3055, 3606], "bonded_neighbours_Å": {"H135": "N186 1.01", "N186": "H135 1.01, C187 1.37, C184 1.46", "N189": "C187 1.28, C190 1.45"}, "bader_charges_e": {"H135": 0.38, "N186": -1.21, "N189": -1.26}, "homo_lumo_gap_eV": {"r²SCAN+rVV10": 4.92, "HSE06-D3(BJ)": 5.2}}]}, "structures": {"about": "Positions in Å of the reacting groups and the atoms that hold them, with the vacuum along +z. The slab is periodic in its plane, so two bonded atoms may be printed a cell apart. The minima and saddles are r²SCAN+rVV10's.", "the path's start": "Al100 1.79 5.18 11.39; Al110 2.69 7.77 11.70; O114 1.56 6.69 12.62; O129 2.34 9.31 12.71; H135 1.96 6.47 13.47; Fe155 2.23 9.07 14.74; C156 0.61 13.74 15.71; C157 1.69 12.72 16.06; C158 3.03 13.26 15.59; N159 1.43 11.39 15.50; C160 0.52 10.63 16.07; C161 -0.46 11.15 17.11; N162 0.46 9.35 15.66; C163 -0.34 8.39 16.43; C164 0.37 8.05 17.74; C165 -0.57 7.14 15.60; H166 0.61 13.86 14.62; H167 0.84 14.71 16.16; H168 -0.38 13.45 16.04; H169 1.75 12.64 17.16; H170 2.94 13.60 14.55; H171 3.32 14.13 16.18; H172 3.82 12.51 15.67; H173 -1.36 11.49 16.59; H174 -0.77 10.39 17.82; H175 -0.06 11.99 17.67; H176 -1.32 8.82 16.65; H177 -0.17 7.28 18.30; H178 1.37 7.69 17.52; H179 0.47 8.92 18.39; H180 0.38 6.72 15.27; H181 -1.11 6.38 16.17; H182 -1.14 7.36 14.70; C183 2.19 5.17 17.05; C184 2.86 5.55 15.72; C185 4.11 4.69 15.51; N186 3.03 6.98 15.49; C187 4.04 7.69 15.99; C188 5.04 7.16 16.99; N189 4.08 8.95 15.53; C190 5.00 9.99 15.98; C191 4.63 10.56 17.35; C192 6.50 9.66 15.88; H193 2.13 4.08 17.12; H194 2.75 5.53 17.91; H195 1.18 5.57 17.12; H196 2.16 5.23 14.94; H197 4.71 5.09 14.69; H198 4.72 4.61 16.40; H199 3.80 3.68 15.23; H200 5.35 7.94 17.67; H201 4.63 6.33 17.56; H202 5.93 6.80 16.46; H203 4.84 10.80 15.26; H204 5.22 11.46 17.57; H205 4.81 9.84 18.15; H206 3.57 10.83 17.36; H207 6.87 9.08 16.74; H208 6.72 9.08 14.98; H209 7.07 10.59 15.85", "the saddle": "Al100 1.80 5.19 11.44; Al110 2.70 7.74 11.73; O114 1.66 6.72 12.85; O129 2.30 9.30 12.64; H135 2.11 6.20 13.87; Fe155 1.53 8.36 14.31; C156 0.55 13.37 15.82; C157 1.58 12.27 16.10; C158 2.95 12.76 15.61; N159 1.21 11.00 15.48; C160 0.39 10.22 16.13; C161 -0.36 10.66 17.38; N162 0.17 8.97 15.66; C163 -0.59 8.03 16.51; C164 0.31 7.40 17.58; C165 -1.20 6.93 15.66; H166 0.54 13.56 14.74; H167 0.81 14.30 16.33; H168 -0.45 13.07 16.14; H169 1.68 12.14 17.19; H170 2.85 13.23 14.63; H171 3.34 13.51 16.29; H172 3.67 11.94 15.57; H173 -1.43 10.68 17.16; H174 -0.22 9.96 18.21; H175 -0.07 11.64 17.72; H176 -1.41 8.55 17.00; H177 -0.27 6.76 18.25; H178 1.07 6.79 17.10; H179 0.82 8.16 18.18; H180 -0.45 6.45 15.02; H181 -1.67 6.17 16.28; H182 -1.97 7.34 15.00; C183 1.31 4.04 16.45; C184 2.34 4.33 15.36; C185 3.64 3.56 15.59; N186 2.49 5.76 15.06; C187 3.24 6.61 15.75; C188 4.04 6.16 16.95; N189 3.23 7.88 15.35; C190 4.12 8.93 15.88; C191 3.70 9.48 17.25; C192 5.62 8.60 15.84; H193 1.16 2.96 16.52; H194 1.62 4.40 17.43; H195 0.35 4.50 16.22; H196 1.95 3.92 14.43; H197 4.43 3.96 14.96; H198 3.98 3.58 16.63; H199 3.49 2.51 15.33; H200 4.28 6.99 17.60; H201 3.48 5.42 17.52; H202 4.97 5.69 16.64; H203 3.96 9.75 15.18; H204 4.27 10.39 17.46; H205 3.88 8.78 18.07; H206 2.65 9.74 17.24; H207 5.94 7.98 16.68; H208 5.90 8.08 14.92; H209 6.19 9.53 15.90", "the path's end": "Al100 1.78 5.23 11.47; Al110 2.69 7.73 11.69; O114 1.60 6.72 12.72; O129 2.28 9.26 12.66; H135 2.36 5.62 14.29; Fe155 1.51 8.00 14.20; C156 0.63 13.17 15.85; C157 1.67 12.08 16.12; C158 3.04 12.58 15.66; N159 1.32 10.81 15.48; C160 0.50 10.01 16.11; C161 -0.30 10.45 17.34; N162 0.31 8.75 15.65; C163 -0.50 7.83 16.46; C164 0.29 7.23 17.63; C165 -1.03 6.70 15.60; H166 0.61 13.36 14.77; H167 0.89 14.11 16.35; H168 -0.36 12.86 16.17; H169 1.75 11.94 17.21; H170 2.94 13.11 14.71; H171 3.44 13.30 16.38; H172 3.75 11.76 15.56; H173 -1.35 10.53 17.05; H174 -0.25 9.73 18.15; H175 0.01 11.41 17.71; H176 -1.38 8.35 16.87; H177 -0.36 6.63 18.27; H178 1.08 6.58 17.23; H179 0.78 7.99 18.24; H180 -0.20 6.15 15.13; H181 -1.60 5.99 16.20; H182 -1.66 7.05 14.79; C183 1.31 3.65 16.59; C184 2.36 3.93 15.53; C185 3.66 3.17 15.78; N186 2.54 5.36 15.26; C187 3.25 6.30 15.93; C188 3.98 5.89 17.17; N189 3.21 7.51 15.43; C190 4.04 8.63 15.92; C191 3.63 9.19 17.29; C192 5.55 8.36 15.85; H193 1.14 2.57 16.66; H194 1.61 3.99 17.58; H195 0.36 4.13 16.34; H196 1.98 3.56 14.57; H197 4.45 3.56 15.15; H198 3.99 3.22 16.82; H199 3.52 2.11 15.55; H200 4.21 6.74 17.79; H201 3.38 5.18 17.74; H202 4.91 5.38 16.90; H203 3.82 9.43 15.21; H204 4.08 10.18 17.41; H205 3.97 8.58 18.13; H206 2.55 9.30 17.35; H207 5.88 7.68 16.65; H208 5.85 7.92 14.90; H209 6.09 9.30 15.98"}, "notes_on_the_results": {"doubts": ["In the saddle the molecule comes within 2.4 Å of its periodic image, so the values are those of a crowded layer."]}, "run_times": ["search for the step's paths with the learned potential PET-MAD and D3(BJ) (209 atoms): 15,472 s on 16 vCPUs (AMD EPYC).", "first guesses at the step's saddles with the learned potential PET-MAD and D3(BJ) (209 atoms): 1,088 s on 16 vCPUs (AMD EPYC).", "searches for saddles and their ends with a learned potential, and not DFT, 3 runs (209 atoms): 24 to 481 s each on one shared H100.", "turning groups about their bonds, with no energies: 6 s on 4 vCPUs (AMD EPYC).", "relaxations with a learned potential, and not DFT, 2 runs (181 to 209 atoms): 38 to 59 s each on one shared H100.", "checks of the proposed structures with the learned potential PET-MAD and D3(BJ), 2 runs (209 atoms): 220 to 1,295 s each on 8 vCPUs (AMD EPYC).", "r²SCAN+rVV10 relaxation in our DFT code, with the learned potential PET-MAD choosing the steps, 10 runs (154 to 209 atoms): 34 to 1,459 s each on 16 vCPUs (AMD EPYC, Intel Xeon).", "r²SCAN+rVV10 single point in our DFT code, with a search for lower electronic states, 13 runs (154 to 209 atoms): 51 to 457 s each on 16 vCPUs (AMD EPYC, AMD EPYC 9755, Intel Xeon, Intel Xeon Platinum 8488C).", "r²SCAN+rVV10 relaxation of a molecule in our DFT code, with the learned potential PET-MAD choosing the steps (55 atoms): 1,123 s on 16 vCPUs (Intel Xeon).", "r²SCAN+rVV10 single point of a molecule in our DFT code, with a search for lower electronic states (55 atoms): 119 s on 16 vCPUs (AMD EPYC).", "r²SCAN+rVV10 search for saddles and their ends in our DFT code, with the learned potential PET-MAD choosing the steps (209 atoms): 15,304 s on 16 vCPUs (Intel Xeon).", "search for the lowest product with the learned potential PET-MAD and D3(BJ) (209 atoms): 1,456 s on 16 vCPUs (AMD EPYC).", "r²SCAN+rVV10 relaxation of a molecule in our DFT code, with the learned potential PET-MAD choosing the steps, 2 runs (28 atoms): 81 to 90 s each on 8 vCPUs (Intel Xeon).", "r²SCAN+rVV10 single point of a molecule in our DFT code, with a search for lower electronic states, 2 runs (28 atoms): 87 to 100 s each on 8 vCPUs (Intel Xeon).", "rev-vdW-DF2 single point in our DFT code, with a search for lower electronic states, 2 runs (154 to 181 atoms): 34 to 125 s each on 16 vCPUs (AMD EPYC, Intel Xeon 6975P-C).", "RPBE single point in our DFT code, with a search for lower electronic states, 2 runs (154 to 181 atoms): 23 to 137 s each on 16 vCPUs (AMD EPYC, Intel Xeon 6975P-C).", "HSE06-D3(BJ) single point in our DFT code, with a search for lower electronic states (181 atoms): 668 s on 16 vCPUs (AMD EPYC).", "ωB97M-V single point in our DFT code, with a search for lower electronic states (181 atoms): 3,108 s on 16 vCPUs (Intel Xeon).", "rev-vdW-DF2 single point of a molecule in our DFT code, with a search for lower electronic states (55 atoms): 82 s on 16 vCPUs (Intel Xeon).", "RPBE single point of a molecule in our DFT code, with a search for lower electronic states (55 atoms): 37 s on 16 vCPUs (AMD EPYC).", "HSE06-D3(BJ) single point of a molecule in our DFT code, with a search for lower electronic states (55 atoms): 19 s on one H100.", "ωB97M-V single point of a molecule in our DFT code, with a search for lower electronic states (55 atoms): 48 s on one H100.", "rev-vdW-DF2 single point of a molecule in our DFT code, with a search for lower electronic states (28 atoms): 38 s on 8 vCPUs (Intel Xeon).", "RPBE single point of a molecule in our DFT code, with a search for lower electronic states (28 atoms): 20 s on 8 vCPUs (Intel Xeon).", "HSE06-D3(BJ) single point of a molecule in our DFT code, with a search for lower electronic states (28 atoms): 84 s on 16 vCPUs (Intel Xeon).", "ωB97M-V single point of a molecule in our DFT code, with a search for lower electronic states (28 atoms): 153 s on 16 vCPUs (Intel Xeon).", "HSE06-D3(BJ) single point in our DFT code, with a search for lower electronic states (154 atoms): 17 s on one H200.", "ωB97M-V single point in our DFT code, with a search for lower electronic states (154 atoms): 31 s on one H200.", "rev-vdW-DF2 single points on 4 structures in our DFT code, with a search for lower electronic states (209 atoms): 939 s on 16 vCPUs (Intel Xeon Platinum 8488C).", "RPBE single points on 4 structures in our DFT code, with a search for lower electronic states (209 atoms): 393 s on 16 vCPUs (Intel Xeon 6975P-C).", "HSE06-D3(BJ) single points on 4 structures in our DFT code, with a search for lower electronic states (209 atoms): 3,412 s on 16 vCPUs (AMD EPYC).", "ωB97M-V single points on 4 structures in our DFT code, with a search for lower electronic states (209 atoms): 270 s on one H100.", "r²SCAN+rVV10 force constants by finite differences in our DFT code, 6 runs (55 to 209 atoms): 271 to 3,899 s each on 16 vCPUs (AMD EPYC, Intel Xeon, Intel Xeon 6975P-C, Intel Xeon Platinum 8488C).", "r²SCAN+rVV10 force constants by finite differences in our DFT code (28 atoms): 556 s on 8 vCPUs (Intel Xeon)."]}